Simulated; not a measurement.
{"formula": "SmFeO3", "space_group": "Pnma", "property": "relaxed structure and ground state", "method": {"name": "vdW-DF3-opt2", "program": "VASP 6.6.1", "in_general": "The crystal is relaxed with density functional theory in VASP, a plane-wave PAW code, using vdW-DF3-opt2, a nonlocal van der Waals functional, with spin. DFT starts from a learned potential's guess (PET-MAD or PET-OMat) where that lies near the starting structure, and from the starting structure too where the guess goes far. A few collinear magnetic orders are tried wherever a moment survives, and the relaxation keeps the starting symmetry unless such an order lowers it. All this is at 0 K, for perfectly ordered crystals, without zero-point energy, spin–orbit coupling or a Hubbard U. VASP gives the energies, forces and stresses, and our own optimiser moves the atoms and the cell, with the stress corrected for the finite cutoff.", "caveats": ["Sm's empty 4f level may really lie below the conduction band, and narrow the gap.", "Holding 4f in the core can leave false steps in formation energy against La and Lu, which keep it in the valence. We haven't measured them in vdW-DF3-opt2. A frozen 4f shell overstates the lanthanides' contraction. In our r²SCAN tests against measured cells, insulators' volumes were typically 2% too large with Pr or Nd and 1 to 2% too small with Dy to Tm, against 0.5% too large with Y, La or Lu.", "This functional's exchange is a GGA's, which makes a magnetic insulator's gap far too narrow, or closes it. In our test rev-vdW-DF2 gave NiCl₂ 1.0 eV, where HSE06 gave 4.2.", "Our PAW files hold the 4f electrons of Sm in the core, as those of a trivalent ion, so its 4f moments and levels are left out unless a method treats that shell by name."]}, "notes": ["Sm is calculated as trivalent, with its 4f electrons held in the core, so their moment and levels are left out.", "This functional's exchange is a GGA's, which makes a magnetic insulator's gap far too narrow, or closes it. In our test rev-vdW-DF2 gave NiCl₂ 1.0 eV, where HSE06 gave 4.2."], "values": {"volume_Å3_per_atom": 11.57, "density_g_per_cm3": 7.3, "formation_energy_eV_per_atom": -2.602, "band_gap_eV": 0.47, "least_direct_gap_eV": 0.47, "magnetic_order_without_4f_moments": "antiferromagnetic", "net_spin_moment_without_4f_moments_μB_per_formula_unit": 0.0, "largest_atomic_spin_moment_without_4f_moments_μB": 3.49}, "structure": {"cell": {"a": 5.662, "b": 7.644, "c": 5.345}, "sites": [["Sm", "4c", 0.0665, 0.25, 0.5171], ["Fe", "4a", 0, 0, 0], ["O", "4c", 0.4707, 0.25, 0.4028], ["O", "8d", 0.1989, 0.5504, 0.3025]], "relaxed_in": "vdW-DF3-opt2", "starting_structure": "a measured one from the Crystallography Open Database", "before_relaxation": {"space_group": "Pnma", "cell": {"a": 5.592, "b": 7.706, "c": 5.398}, "sites": [["Sm", "4c", 0.0555, 0.25, 0.5147], ["Fe", "4a", 0, 0, 0], ["O", "4c", 0.474, 0.25, 0.408], ["O", "8d", 0.199, 0.545, 0.303]]}}, "measured": ["Measured at an unlisted temperature: a = 5.592 Å, b = 7.706 Å and c = 5.398 Å (Sangaletti et al., Journal of the European Ceramic Society 21, 719, 2001; COD 1526441). The relaxed volume is 0.6% smaller. In the measured cell, the relaxed fractional coordinates put every atom within 0.07 Å of its measured place."], "notes_on_the_results": {"notes": ["Relaxed SmFeO₃: space group Pnma, 20 atoms in the primitive cell, 11.57 Å³ per atom, 7.30 g/cm³", "Neighbours: Sm has 8 O at 2.31 to 2.67 Å [1 more O at 3.15 Å]. Fe has 6 O (2 at 1.99, 2 at 2.01 and 2 at 2.04 Å) [FeO₆ octahedron]. O1 has 2 Fe at 1.99 Å (148° apart) and 2 Sm at 2.31 and 2.37 Å. O2 has 2 Fe at 2.01 and 2.04 Å (148° apart) and 3 Sm (1 at 2.35, 1 at 2.53 and 1 at 2.67 Å). The shortest Sm–Fe distance is 3.11 Å, Sm–Sm 3.77 Å and Fe–Fe 3.82 Å.", "Formation energy: −2.602 eV per atom, from rhombohedral Sm (space group R-3m), ferromagnetic bcc Fe (space group Im-3m) and O₂ molecules.", "Holding 4f in the core can leave false steps in formation energy against La and Lu, which keep it in the valence. We haven't measured them in vdW-DF3-opt2. A frozen 4f shell overstates the lanthanides' contraction. In our r²SCAN tests against measured cells, insulators' volumes were typically 2% too large with Pr or Nd and 1 to 2% too small with Dy to Tm, against 0.5% too large with Y, La or Lu. Sm's empty 4f level may really lie below the conduction band, and narrow the gap.", "Magnetism: antiferromagnetic, with no net moment. Spins are opposed in all of the Fe–Fe pairs at 3.82 Å and in all at 3.89 Å. The spins form alternating (110) layers, 2.3 Å apart. The pairs that O bridges at over 140° are Fe–O–Fe at 3.82 Å (148°) and 3.89 Å (148°), all opposed. The moments within atomic spheres, whose radii are about 0.4 of each atom's shortest bond and so grow with it, are Fe ±3.49 μB. Sm's 4f moment is left out, since its 4f electrons are held in the core.", "This is the lowest state found from 30 collinear starts. On one structure close to the final one, rougher runs with fewer k-points give the states these energies in meV per Fe, by the share of Fe–Fe pairs that are opposed: this order (all at 3.82 Å and all at 3.89 Å), −159; none at 3.82 Å and all at 3.89 Å, −70; half at 3.82 Å and half at 3.89 Å, −21; none at 3.82 Å and half at 3.89 Å, −20; parallel, 0. With each relaxed and with the full k-points, this state lies 87 meV per Fe below parallel spins. The list leaves out further states, from −10.0 up. In the list, the states at −70, −21, −20 and 0 are metals.", "Band gap (vdW-DF3-opt2): 0.47 eV, direct, at the zone-boundary point k = (0, 0.5, 0.5). Here k is in the reciprocal axes of the conventional cell."]}, "run_times": {"this_calculation": ["VASP, vdW-DF3-opt2 single point, 38 runs: from 70 s (20 atoms, 24 k-points, spin-polarised, light settings) to 40 min (80 atoms, 16 k-points, spin-polarised, light settings) on 32 vCPUs, summing to 3.7 h.", "The learned potential PET-OMat, finite-difference Hessian to precondition DFT's relaxation, 8 runs: from 12 s (20 atoms) to 18 s (40 atoms) on 4 vCPUs, summing to 2.0 min.", "VASP, vdW-DF3-opt2 relaxation, 8 runs (spin-polarised): from 9.9 min (20 atoms, 216 k-points, 3 steps) to 3.0 h (40 atoms, 48 k-points, 13 steps) on 32 vCPUs, summing to 7.2 h.", "VASP, vdW-DF3-opt2 single point with band energies (20 atoms, 96 k-points, bands at 171 k-points, spin-polarised): 18 min on 32 vCPUs (AMD EPYC).", "Together these used 358 vCPU-hours."]}}